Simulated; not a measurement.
{"formula": "TlBi2PuO8", "space_group": "C2/m", "property": "refractive index and optical absorption", "method": {"name": "r²SCAN by independent particles, moved to HSE06's gap, without excitons, local fields, phonons or spin–orbit coupling", "program": "dft", "known_error": "We have no test on magnets, and in our tests on 54 other crystals with direct gaps over 1.2 eV, it missed the refractive index measured below the gap by 3% on average."}, "notes": ["Spin–orbit coupling, which is left out, splits a partly filled f shell, and may change the gap and this spectrum markedly.", "The onsets share the error of HSE06's gap. We have no test on such magnets, and in our tests on four magnetic dioxides of actinides HSE06 missed the measured gap by 0.3 eV on average.", "The remaining notes are on the crystal's structure and ground state.", "A partly filled 5f shell has several states in r²SCAN, and a calculation can end in one that is up to 0.1 eV per atom above the lowest, with another gap and another ranking of the magnetic orders.", "r²SCAN puts the filled 5f levels of plutonium too high and the empty ones too low, so the real gap may be much wider than r²SCAN's, as it was by 1.5 to 2 eV in our tests of three dioxides.", "r²SCAN can choose the wrong magnetic order, or give one to a crystal that really has none."], "caution": "The crystal's structure or ground state is in some doubt; see the notes after the results.", "structure": {"cell": {"a": 7.48, "b": 6.984, "c": 7.319, "beta": 92.07}, "sites": [["Tl", "2a", 0, 0, 0], ["Bi", "4i", 0.4784, 0, 0.7492], ["Pu", "2c", 0, 0, 0.5], ["O", "4g", 0, 0.2896, 0], ["O", "4h", 0, 0.2918, 0.5], ["O", "4i", 0.1669, 0, 0.3183], ["O", "4i", 0.194, 0, 0.7265]], "relaxed_in": "r²SCAN", "starting_structure": "a calculated one from the Alexandria database"}, "values": {"refractive_index_at_long_wavelengths": 2.69, "electronic_permittivity": 7.21, "refractive_index_at_589_nm": 2.3, "refractive_index_at_589_nm_by_polarisation": {"at 29° from c": 1.88, "at 27° from a": 2.49, "along b": 2.56}, "birefringence_at_long_wavelengths": 0.448, "birefringence_at_589_nm": 0.677, "abbe_number": null, "onset_of_direct_absorption_at_1_per_μm_eV": 1.34, "onset_above_band_gap_eV": 0.08, "onset_of_direct_absorption_at_10_per_μm_eV": 1.52, "direct_absorption_at_589_nm_per_μm": 12, "efficiency_of_an_ideal_solar_cell_0.5_μm_thick_by_direct_absorption_percent": 31.1}, "ground_state": {"method": "r²SCAN", "program": "dft", "energy_above_hull_meV_per_atom": 79, "magnetic_order": "antiferromagnetic"}, "notes_on_the_results": {"notes": ["Every transition is moved up by 0.73 eV, which makes the least direct gap 1.34 eV, as in HSE06. The band gap in HSE06 is 1.27 eV, and without phonons nothing is absorbed between the two.", "The transition across r²SCAN's least direct gap is forbidden or nearly so: its Kane energy 2|p|²/m is under 0.01 eV. No transition at that point up to 3.0 eV higher has a mean Kane energy of 1 eV.", "The polarisations' onsets lie close together: their spread, from where one reaches 1 per μm to where all do, is 0.06 eV.", "Up to 8 eV, the mean ε₂, smoothed by 0.1 eV, has peaks of 4.4 at 1.6 eV, 4.5 at 3.6 eV, 5.2 at 5.1 eV and 5.8 at 6.6 eV.", "Light of 589 nm lies above the direct gap, so the index there is the real part of a complex one, which we haven't tested and which can change fast with the wavelength. The mean index doesn't rise from 656 nm to 486, where it is 2.86 and 2.35, so it has no Abbe number.", "Sunlight (AM1.5G) offers 36.9 mA/cm² above the band gap of 1.27 eV, of which a film 500 nm thick on a mirror, with no reflection at its front, absorbs 34.8 by direct transitions. With only the radiative loss of a perfect absorber with that gap, a film's efficiency would be 31.1%. That is as uncertain as the absorption near the edge.", "The shift exceeds the gap that it corrects, so the strength of the absorption near the edge is uncertain. Where that absorption is strong, the index is uncertain too, even at long wavelengths. In a magnet one shift for all transitions is crude, and those within an ion's own shell, which colour many such crystals, are missing. With Tl, Bi and Pu, spin–orbit coupling could lower the edge by anything from almost nothing to about 1.2 eV, and no value from this spectrum is corrected for that. If p, d or f levels of Tl, Bi and Pu form a band edge, spin–orbit coupling mixes them, which can brighten a weak or forbidden transition, though not one that parity forbids. r²SCAN misplaces the f levels of Pu, so the transitions from or to them are unreliable.", "The remaining notes are on the crystal's structure and ground state.", "The ground state's moments on plutonium are the spins alone, without the orbital moments that spin–orbit coupling brings. The real moments on plutonium, and their order, may be quite different, or they may vanish."]}, "run_times": {"this_property": ["HSE06 single point with band energies (24 atoms, 16 k-points, bands at 5 k-points, spin-polarised): 4.4 min on 16 vCPUs (AMD EPYC).", "PBEsol+U single point, 2 runs (24 atoms, 9 k-points, spin-polarised): 6 s to 1.7 min each on 4 vCPUs.", "PBEsol+U search for the lowest filling of the orbitals (24 atoms, 9 k-points, spin-polarised, light settings): 67 s on 4 vCPUs (Intel Xeon).", "HSE06 single point (24 atoms, 16 k-points, spin-polarised): 5.1 min on 16 vCPUs (Intel Xeon).", "r²SCAN single point with independent-particle optics, 2 runs (24 atoms, 96 k-points, spin-polarised): 39 s (1 k-point for the optics, 56 empty bands) and 39 min (103 empty bands, k·p interpolation between the k-points) on 16 vCPUs (Intel Xeon).", "Together these used 13 vCPU-hours."]}}